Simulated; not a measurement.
{"formula": "Ag2GaBi", "space_group": "R-3m", "property": "Bader charges", "method": {"name": "r²SCAN, with Bader's analysis of the density", "program": "our DFT code", "known_error": "In our tests on over 100 crystals, our DFT code's and VASP's mean charges of an element differed by 0.01 e in the median, and by about 0.3 e at most, in perchlorates, where our DFT code's match a calculation with all the electrons."}, "notes": ["A Bader charge is not an oxidation state: in a salt it's usually smaller, and in an alloy it also counts how the atoms share the space.", "Our own script averages the atoms' charges, and gives any maximum of the density on a bond between two like atoms of a non-metal or metalloid to those atoms.", "Electrons between the atoms, as in an electride, count as an atom's unless the density has a maximum there.", "The values leave out spin–orbit coupling."], "structure": {"cell": {"a": 4.476, "c": 14.992}, "sites": [["Ag", "6c", 0, 0, 0.2823], ["Ga", "3a", 0, 0, 0], ["Bi", "3b", 0, 0, 0.5]], "relaxed_in": "r²SCAN", "starting_structure": "a calculated one from the Alexandria database"}, "values": {"mean_charges_e": {"Ag": -0.2, "Ga": 0.25, "Bi": 0.16}, "mean_basin_volumes_Å3": {"Ag": 20.1, "Ga": 17.4, "Bi": 29.1}}, "ground_state": {"method": "r²SCAN", "program": "our DFT code", "energy_above_hull_meV_per_atom": 152, "magnetic_order": "none"}, "run_times": {"this_property": ["Our DFT code, r²SCAN single point with Bader charges (4 atoms, 2,560 k-points): 29 s on 4 vCPUs (Intel Xeon)."]}}